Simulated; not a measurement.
{"formula": "Mn2FeB2", "space_group": "P4/mbm", "property": "magnetic moments under pressure", "method": {"name": "r²SCAN, from cells of slightly less and more volume with the shape and atoms relaxed, at 0 K", "program": "dft", "known_error": "In our tests of r²SCAN on three strongly magnetic metals, the net moment's fall with pressure was within 12% of the measured one in two of them, but three times too small in YFe₂, and in 29 crystals whose d ln m/d ln V was 1 or more, another meta-GGA found no magnetic order in half, and typically differed by a factor of two in the rest."}, "notes": ["r²SCAN can give V, Cr or Mn moments that are too large, or that the real metal lacks, and may then make it far too soft. In one test, on ten metals in which a third or more of the atoms were of those elements and had at least 1 μB, three bulk moduli were 24 to 43% below the measured ones, and the rest within 18%.", "The remaining notes are on the crystal's structure and ground state.", "r²SCAN puts the magnetic metals Cr, Fe and Co too low in energy beside many of their compounds, so one that has been made can seem unstable, most of all where that element is among its competing phases.", "r²SCAN can give a metal moments that are too large, or that the real one lacks, and can choose the wrong order."], "structure": {"cell": {"a": 5.484, "c": 2.971}, "sites": [["Mn", "4g", 0.1741, 0.6741, 0], ["Fe", "2b", 0, 0, 0.5], ["B", "4h", 0.383, 0.883, 0.5]], "relaxed_in": "r²SCAN", "starting_structure": "a calculated one from the Alexandria database"}, "values": {"log_moment_slope_with_log_volume": 1.13, "hydrostatic_bulk_modulus_GPa": 226}, "ground_state": {"method": "r²SCAN", "program": "dft", "energy_above_hull_meV_per_atom": 37, "magnetic_order": "ferromagnetic"}, "notes_on_the_results": {"notes": ["With 2% less and more volume (steps of 0.02 in ln V), and the shape and atoms relaxed, in the same magnetic order, the pressure changes by +4.81 and −4.24 GPa, which is a bulk modulus of 226 GPa. Each 1% of volume changes a by 0.33% and c by 0.34%.", "The integral of the spin density's size, which is 1.57 μB per atom, changes by −2.17% when squeezed and by +2.36% when stretched, so d ln m/d ln V is 1.13. The net moment changes by −0.120 and +0.136 μB per formula unit."]}, "run_times": {"this_property": ["r²SCAN relaxation in a fixed cell, 5 runs (10 atoms, 980 k-points, spin-polarised): from 12 s to 18 s (both of those: 3 steps) on 16 vCPUs (AMD EPYC), summing to 75 s."]}}